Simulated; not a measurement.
{"property": "capture of carriers at a defect's level", "host": "wurtzite GaN", "formula": "GaN", "space_group": "P6_3mc", "defect": "Cd on a site of Ga next to a vacancy of N", "symbol": "Cd_Ga–v_N", "level": "(+2/+1)", "series": ["Capture at the levels of Cd_Ga–v_N in wurtzite GaN", "Capture at the (+2/+1) level of Cd_Ga in wurtzite GaN, alone and with a neighbouring defect", "Capture at the (+2/+1) level of v_N in wurtzite GaN, alone and with a neighbouring defect"], "method": "Every value is calculated by DFT, and not measured, in our plane-wave PAW DFT code. Each is under its method's name: the screened hybrid HSE06; DD-r²SCAN, which is r²SCAN with a share of 1/ε∞ = 0.184 of unscreened exact exchange; the middle-range hybrid HISS; or plain r²SCAN, whose gap is too narrow. The cell has 156 sites, on r²SCAN's lattice, with one mean-value k-point and smooth cutoffs centred on 480 eV (HSE06 and HISS) and 510 eV (DD-r²SCAN and r²SCAN). Each charge's start came from a search of many sites, shapes and spins in r²SCAN and HSE06, on an earlier build. HSE06 relaxed those starts. To find two states that a downhill path joins, one charge's structure is then given the other charge and relaxed. Each method relaxed both states at those spins, and followed each along the line through the minima, with closed shells kept unpolarised. Lower electronic states were searched for at both minima's structures, and not at the other points. The points take a looser SCF tolerance than the default, which moved a test's energy by under 0.2 meV. Where the carrier leaves its orbital on the defect, the difference of the two curves is extended as a straight line. Levels have Kumagai and Oba's correction (Phys. Rev. B 89, 195205), and count from that method's own band edges. The ions beyond the cell are added, as a second vibration that a point charge displaces, to the relaxation energies, Huang–Rhys factors, light, barriers and cross-sections. Cross-sections follow Alkauskas, Yan and Van de Walle (Phys. Rev. B 90, 075202), on each method's anharmonic curves. All take HSE06's electron–phonon coupling with the bands within 26 meV of the edge, uncorrected for the cell's charge, and a point charge's Sommerfeld factor at HSE06's harmonic mean mass. That analysis is by our own code. There is no spin–orbit coupling, dispersion term, vibrational entropy or narrowing of the gap by vibrations.", "lab_check": {"result": "This kind missed most of the marks that were set before it was compared with measurements. Only its levels passed. The figures are HSE06's, mostly for Si, Ge and GaN, and no gate oxide or silicon nitride was checked.", "levels": "Passed in HSE06 and DD-r²SCAN, and missed in the other two. 55 of 57 were found, and missed by 0.13 eV on average (10% of the gap), and by up to 0.67. DD-r²SCAN's missed by 0.13, HISS's by 0.18 and r²SCAN's by 0.28. Differences within a host missed by 0.14 eV, which is 90% of their mean size, though those over 0.2 eV had the right sign in 93% of pairs. The only three in oxides (Ga₂O₃ and ZnO) were all about 0.4 eV too shallow (34 to 71% of their depth). HSE06's gaps of GaN and AlN are 8% too narrow, and the other hybrids' 5 to 16% too wide. Oxides' gaps may be further off.", "relaxation_energies": "Missed. 20 were too large by 0.17 eV on average (53% of the measured mean), as an offset and not a factor, and the other hybrids' were larger still. In GaN about 0.07 eV of that comes from how the measured ones are defined. Changes within a host were good to 28%, and those over 0.1 eV had the right sign in 96% of pairs. Ten phonon energies were 37% too low, largely as they leave out the ions beyond the cell.", "light": "Missed. All 16 energies were too low, by 0.45 eV on average (17%; DD-r²SCAN's missed by 12% and HISS's by 11%) and by up to 1.3 in ZnO, though changes over 0.2 eV within a host all had the right sign. Ten widths in GaN were within 11% on average, but their order was unreliable.", "cross_sections": "Missed badly. 30 of 44 got a value. The 16 that release under three times their relaxation energy were off by a median factor of 10, and by up to 10⁵. The other 14 were off by a median factor of about 6,000, and by up to 10¹⁰ or more, nearly all too low, as were all 7 at attractive centres.", "barriers": "Missed. The cross-sections' own had a value for only 11, which missed by 0.02 eV on average, or as much as their size. Of the 16 classical barriers on the curves, 8 were under 0.1 eV, and the rest were 0.12 to 2.3 eV. So a high barrier or a small cross-section here doesn't show that the real capture is slow."}, "known_error": "A random sample, of 69 levels of 25 defects, was repeated in HSE06 in a cell about twice as large, at one k-point. In gaps over 2 eV the levels moved by 0.3% of the gap on average, the relaxation energies by 1.5% of their mean and the barriers by 5% of theirs. In narrower gaps those were 1.3%, 7% and 27%, the last mostly in a few cases. Cross-sections typically moved under twofold, but at worst by over 10⁵ (in Ge). By the later, fuller set of those repeats, about one in nine distances between the minima, and one in seven Huang–Rhys factors, moved by 10% or more. Searching 26 crossings in all coordinates changed their barriers by about 20% of their mean, and lowered 5 by over 0.1 eV. In a small cell, VASP's HSE06 repeated 172 sums of the two relaxation energies to 0.3% of their mean in the wider gaps, and to 0.5% in the narrower. In one more it ended in another electronic state, and was 55% higher. A barrier that rests on an extended curve is rough. Searching 61 defects again, with three times the random moves, found a lower state at 7 of their 183 stable charges (4%).", "definitions": "Q is the mass-weighted distance along the straight line from the higher charge's minimum (x = 0) to the lower's (x = 1). A charge's relaxation energy is its energy at the other's structure above its own minimum. Its phonon energy is from the cell's curvature along Q about that minimum, and its Huang–Rhys factor counts the phonons in its relaxation. A barrier on the curves is the least classical energy at which the two states meet, with the carrier at its band's edge. Tunnelling or a crossing off the line can make a real activation energy far lower, and a repulsive centre's field adds to it. Marcus's is (released − λ)²/4λ, for the mean relaxation energy λ, where the two are within twofold. A capture is inverted if it releases more than the final charge's relaxation energy. Light's energies are vertical ones, between the level and that band's edge. They're given where they lie in the gap and both charges keep the carrier on the defect, and don't show that it glows. A width is at half height, for a Gaussian. It takes one vibration along the line for all those in the cell, and so is narrower than they would give wherever soft and stiff ones both take part. A cross-section is for direct capture by many phonons alone, into one final structure, and is the coefficient over √(3kT/m), with the density-of-states mass. It leaves out capture through excited or hydrogen-like states, other vibrations, Auger capture and light, so a real one can be far larger. The carrier is taken to be in its band, though many oxides trap holes by themselves. A host's atom between the sites, with an empty site beside it, has sometimes just swung aside by about 1 Å, with its bonds whole. A small v is a vacancy.", "notes_with_values_in_HSE06_unless_they_name_another_method": ["Some of these results are doubtful; see the notes after them."], "band_gap_eV": {"HSE06": 3.21, "DD-r²SCAN": 3.69, "HISS": 4.06, "r²SCAN": 2.36}, "level_above_valence_band_eV": {"HSE06": 0.68, "DD-r²SCAN": 0.88, "HISS": 1.12, "r²SCAN": 0.06}, "distance_between_the_minima_u½Å": {"HSE06": 4.61, "DD-r²SCAN": 4.59, "HISS": 4.55, "r²SCAN": 4.61}, "longest_move_of_an_atom_Å": {"HSE06": 0.3, "DD-r²SCAN": 0.31, "HISS": 0.3, "r²SCAN": 0.31}, "part_of_each_relaxation_energy_from_ions_beyond_the_cell_eV": 0.14, "states": [{"charge": 2, "net_spin_μB": 0, "structure_in_HSE06": "One Cd lies on a 4-fold site of Ga, with 3 N at 2.12 to 2.13 Å. A 4-fold site of N is empty, 2.04 Å from the Cd.", "relaxation_energy_eV": {"HSE06": 0.79, "DD-r²SCAN": 0.81, "HISS": 0.89, "r²SCAN": 0.66}, "phonon_energy_meV": {"HSE06": 16, "DD-r²SCAN": 16, "HISS": 17, "r²SCAN": 15}, "Huang_Rhys_factor": {"HSE06": 42.0, "DD-r²SCAN": 43.0, "HISS": 45.0, "r²SCAN": 36.0}}, {"charge": 1, "net_spin_μB": 1, "structure_in_HSE06": "One Cd lies on a 4-fold site of Ga, with 3 N at 2.18 Å. A 4-fold site of N is empty, 1.74 Å from the Cd.", "relaxation_energy_eV": {"HSE06": 0.93, "DD-r²SCAN": 0.93, "HISS": 0.99, "r²SCAN": 0.84}, "phonon_energy_meV": {"HSE06": 18, "DD-r²SCAN": 18, "HISS": 19, "r²SCAN": 17}, "Huang_Rhys_factor": {"HSE06": 44.0, "DD-r²SCAN": 45.0, "HISS": 45.0, "r²SCAN": 43.0}}], "electron_capture": {"reaction": "Cd_Ga–v_N(+2) + e⁻ → Cd_Ga–v_N(+1)", "centre": "attractive", "energy_released_eV": {"HSE06": 2.54, "DD-r²SCAN": 2.81, "HISS": 2.94, "r²SCAN": 2.3}, "barrier_rests_on_an_extended_curve_in": "DD-r²SCAN and HISS", "Marcus's_barrier_eV": {"HSE06": 0.82, "DD-r²SCAN": 1.07, "HISS": 1.06, "r²SCAN": 0.8}, "emitted_light_eV": {"HSE06": 1.61, "DD-r²SCAN": 1.87, "HISS": 1.95, "r²SCAN": 1.46}, "its_width_at_0_K_eV": {"HSE06": 0.39, "DD-r²SCAN": 0.39, "HISS": 0.4, "r²SCAN": 0.37}, "absorbed_light_that_frees_the_carrier_eV": {"DD-r²SCAN": 3.62, "HISS": 3.83}, "doubts_on_the_cross_section": "An attractive centre often captures much faster through its hydrogen-like states.", "direct_multiphonon_cross_section_at_300_K_cm²": {"HSE06": 3.2e-20, "DD-r²SCAN": 1.5e-22, "HISS": 4.2e-23, "r²SCAN": 4.2e-19}, "its_range_among_the_hybrids_in_decades": 2.9, "in_HSE06": {"coupling_eV_per_u½Å": 0.047, "coupling_taken_at": "Cd_Ga–v_N(+1)", "Sommerfeld_factor_at_300_K": 15.0, "coefficient_at_300_K_cm³_per_s": 8.4e-13, "cross_section_cm²": {"150 K": 5.2e-22, "450 K": 7.9e-19}, "its_activation_energy_near_300_K_eV": 0.19}}, "hole_capture": {"reaction": "Cd_Ga–v_N(+1) + h⁺ → Cd_Ga–v_N(+2)", "centre": "repulsive", "energy_released_eV": {"HSE06": 0.68, "DD-r²SCAN": 0.88, "HISS": 1.12, "r²SCAN": 0.06}, "barrier_on_the_curves_eV": {"HSE06": 0.01, "DD-r²SCAN": 0.0, "HISS": 0.02}, "Marcus's_barrier_eV": {"HSE06": 0.01, "DD-r²SCAN": 0.0, "HISS": 0.01, "r²SCAN": 0.16}, "emitted_light_eV": {"DD-r²SCAN": 0.07, "HISS": 0.23}, "absorbed_light_that_frees_the_carrier_eV": {"HSE06": 1.6, "DD-r²SCAN": 1.82, "HISS": 2.11, "r²SCAN": 0.91}, "doubts_on_the_cross_section": "The coupling along the line is very weak, as it is where symmetry forbids it, so other vibrations, or a band just past the edge, may carry the capture.", "direct_multiphonon_cross_section_at_300_K_cm²": {"HSE06": 7e-19, "DD-r²SCAN": 8.8e-19, "HISS": 5.4e-19, "r²SCAN": 1.1e-21}, "its_range_among_the_hybrids_in_decades": 0.2, "in_HSE06": {"coupling_eV_per_u½Å": 0.0015, "coupling_taken_at": "Cd_Ga–v_N(+2)", "Sommerfeld_factor_at_300_K": 0.0056, "coefficient_at_300_K_cm³_per_s": 7e-12, "cross_section_cm²": {"150 K": 1.8e-19, "450 K": 1.2e-18}, "its_activation_energy_near_300_K_eV": 0.04}}, "agreement_between_methods": {"the_level_lies": {"in the gap's lower half": "HSE06, DD-r²SCAN, HISS and r²SCAN"}, "the_lower_barrier_on_the_curves_is": {"the hole's": "HSE06, DD-r²SCAN, HISS and r²SCAN"}, "the_electron's_capture_is": {"inverted": "HSE06, DD-r²SCAN, HISS and r²SCAN"}, "the_hole's_capture_is": {"not inverted": "HSE06 and r²SCAN", "inverted": "DD-r²SCAN and HISS"}, "range_of_λ_among_the_hybrids_as_percent_of_its_mean": 9}, "atoms_in_HSE06": {"orbital_that_takes_the_carrier": "By Löwdin's projections at x = 0.5 and one k-point, which can make like atoms differ, it has 17% on Ga1 (mostly p), 17% on Ga2 (mostly p), 12% on Ga3 (mostly p) and 8% on Cd1 (mostly p), and 6% on the half of the atoms that is furthest from the defect.", "bonds_and_near_distances_that_change_most_Å_from_+2_to_+1": ["Ga2–Cd1 3.607 → 3.183", "Ga1–Cd1 3.601 → 3.180", "Ga3–Cd1 3.657 → 3.250", "N2–Cd1 2.119 → 2.177", "N1–Cd1 2.118 → 2.176", "N3–Cd1 2.126 → 2.182", "Ga1–N5 1.863 → 1.895", "Ga2–N6 1.863 → 1.895", "Ga1–N4 1.865 → 1.896"], "shortest_distances_between_a_vacancy's_neighbours_Å": ["Ga–Cd 3.60 → 3.18 (3.18 in the perfect crystal)", "Ga–Cd 3.61 → 3.18 (3.18 in the perfect crystal)", "Ga–Cd 3.66 → 3.25 (3.18 in the perfect crystal)", "Ga–Ga 3.88 → 3.53 (3.18 in the perfect crystal)", "Ga–Ga 3.94 → 3.60 (3.18 in the perfect crystal)", "Ga–Ga 3.94 → 3.60 (3.18 in the perfect crystal)"], "columns": "atom | place at x = 0, in Å from the defect's middle | move to x = 1, in Å | moments at x = 0 and 1, in μB | Bader charges likewise", "nearest_atoms": ["Cd1 | -0.84 0.48 0.33 | 0.25 -0.14 -0.09 | 0.00 0.17 | 0.94 0.76", "N1 | -2.50 -0.60 -0.42 | 0.04 0.03 0.02 | 0.00 0.02 | -1.62 -1.64", "N2 | -0.72 2.46 -0.41 | -0.01 -0.05 0.02 | 0.00 0.03 | -1.62 -1.64", "N3 | -0.73 0.42 2.45 | 0.00 0.00 -0.03 | 0.00 0.03 | -1.62 -1.63", "Ga1 | 0.82 -2.71 0.45 | 0.00 0.20 -0.06 | 0.00 0.13 | 1.57 1.45", "Ga2 | 2.76 0.65 0.46 | -0.18 -0.10 -0.06 | 0.00 0.13 | 1.57 1.45", "Ga3 | 0.82 -0.47 -2.79 | 0.00 0.00 0.21 | 0.00 0.10 | 1.60 1.51", "N4 | 2.43 -3.23 -0.33 | -0.01 0.01 0.00 | 0.00 0.03 | -1.66 -1.67", "N5 | -0.78 -3.25 -0.34 | 0.01 0.01 0.01 | 0.00 0.03 | -1.66 -1.67", "N6 | 2.43 2.30 -0.34 | 0.00 -0.01 0.00 | 0.00 0.03 | -1.66 -1.67"]}, "curves_in_HSE06": {"columns": "x | Q in u½Å | the cell's energy in eV above its own minimum, of Cd_Ga–v_N(+2) | of Cd_Ga–v_N(+1). Brackets mark a point that the curve leaves out, as one charge's electrons are changing their state there or before it, and a dash one that wasn't obtained.", "points": ["-2.00 | -9.21 | 2.612 | –", "-1.47 | -6.78 | 1.404 | (3.963)", "-0.96 | -4.43 | 0.599 | 2.745", "-0.46 | -2.14 | 0.139 | 1.607", "0.00 | 0.00 | 0.000 | 0.783", "0.25 | 1.15 | 0.041 | 0.450", "0.50 | 2.30 | 0.164 | 0.204", "0.75 | 3.46 | 0.367 | 0.052", "1.00 | 4.61 | 0.649 | 0.000", "1.41 | 6.50 | 1.265 | 0.148", "1.82 | 8.40 | (1.875) | 0.606", "2.25 | 10.37 | – | (1.134)", "3.10 | 14.30 | – | (4.220)"]}, "host_crystal": {"primitive_cell_Å": ["3.1839 0.0000 0.0000", "-1.5920 2.7574 0.0000", "0.0000 0.0000 5.1846"], "supercell_matrix": [[3, -1, 1], [-2, -3, 2], [1, -2, -2]], "nearest_image_Å": 12.6, "means_over_directions_in_r²SCAN": {"optical_permittivity": 5.43, "static_permittivity": 9.95, "mean_longitudinal_optical_phonon_meV": 91}, "masses_of_one_band_and_valley_in_HSE06": {"electron": {"density_of_states": 0.2, "harmonic_mean": 0.2}, "hole": {"density_of_states": 1.4, "harmonic_mean": 0.51}}}, "notes_on_the_results": {"notes_with_values_in_HSE06_unless_they_name_another_method": ["Cd_Ga–v_N(+1) is never the lowest charge (a negative U), by at least 0.04 eV: +2 and 0 are equal at 0.64 eV from the valence band's edge."]}, "run_times": ["HSE06 relaxation and search for lower electronic states in our DFT code, 3 runs (155 atoms): 17 to 21 s each on one H200.", "HSE06 in our DFT code: both charges' relaxations, the points of both curves, and the searches for lower electronic states (155 atoms): 135 s on one H200.", "HSE06 relaxation of the perfect supercell, and band edges in the primitive cell, in our DFT code (156 atoms): 19 s on one H200.", "HSE06 electron–phonon couplings with the band edges in our DFT code (155 atoms): 101 s on one H200.", "DD-r²SCAN in our DFT code: both charges' relaxations, the points of both curves, and the searches for lower electronic states (155 atoms): 192 s on one H100.", "DD-r²SCAN relaxation of the perfect supercell, and band edges in the primitive cell, in our DFT code (156 atoms): 17 s on one H200.", "HISS in our DFT code: both charges' relaxations, the points of both curves, and the searches for lower electronic states (155 atoms): 179 s on one H200.", "HISS relaxation of the perfect supercell, and band edges in the primitive cell, in our DFT code (156 atoms): 28 s on one H200.", "r²SCAN in our DFT code: both charges' relaxations, the points of both curves, and the searches for lower electronic states (155 atoms): 414 s on 32 vCPUs (AMD EPYC).", "r²SCAN relaxation of the perfect supercell, and band edges in the primitive cell, in our DFT code (156 atoms): 12 s on one H200."]}